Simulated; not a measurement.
{"material": "Al0.75Sc0.25N with B on 8.33% of the cation sites, as a (0001) film at 0% biaxial strain", "series": ["Wurtzites with 4 B on cation sites, in a cell of 48 formula units, as a film at 0% strain: the host changes", "Al0.75Sc0.25N with 4 X on cation sites, in a cell of 48 formula units, as a film at 0% strain: the element X changes", "Al0.75Sc0.25N with n B on cation sites, in a cell of 48 formula units, as a film at 0% strain: the number n changes", "Al0.75Sc0.25N with 4 B on cation sites, in a cell of 48 formula units, as a film: the strain changes"], "method": "Plane-wave PAW DFT in our DFT code, with static nuclei, in a neutral periodic cell of 48 formula units, Al32Sc12B4N48. Structures were searched with the learned potential PET-MAD, which also proposed the steps, and relaxed on r²SCAN+rVV10's forces at the k-point (¼, ¼, ¼). Values in r²SCAN, PBEsol and LDA are each relaxed again in that functional, on its own lattice, and HSE06's are single points on the r²SCAN+rVV10 structures. Energies, gaps and charges are taken on four k-points that include Γ, after a search for lower electronic states, which also tries spin in the main method, and in the others if the gap is narrow. A gap is between the last filled and the first empty level there, a defect's included. The smooth cutoff is centred at 570 eV, or 510 eV in HSE06. The film is a bulk cell with no surfaces, whose plane is held at this strain from the same composition's stress-free wurtzite phase (positive is tensile). Its height is free. The cations are in one fixed quasi-random arrangement. Coordinations are Hoppe's effective ones, with their weighted bond lengths. The dopants' and vacancies' sites aren't searched again in the reversed state, so it can differ in energy. Uniform reversal is a climbing elastic band on which the columns of atoms along c are held in step. The atoms are otherwise free. A barrier is its top over the starting state. That top wasn't tested for a second unstable direction, so a lower way may lie beside it. The polarisation is half the charge that a reversal moves along c, by Berry phases. Those phases, and the images' and the reversed state's energies, are at (¼, ¼, ¼). The steepest slope is the field along c at which the band's own path would run downhill throughout. Nothing is relaxed in a field, so it only estimates the intrinsic coercive field. Real films switch by nuclei and moving walls, at lower fields. The free path holds no atoms, and its barrier depends on the cell's size. It was searched with PET-MAD, on which its way between the saddles rests. The other methods have only the saddle that is highest in the main one.", "known_errors": ["The checks against measurements give mean differences, for r²SCAN+rVV10 unless another method is named. Our marks were set beforehand. A value's is in brackets, and changes between compositions or stresses have to be within 50% of their size, with 80% going the right way.", "The polarisation, against the remanent one of AlScN, AlBN, AlYN, AlGdN, GaScN and ZnMgO films: 7% off on 15 values (mark 10%); the changes are 37% off; 6 of 6 go the right way. This met our marks.", "The steepest slope of a uniform reversal's energy against its polarisation, in stress-free cells, against alloy films' coercive fields: 4.0 times as large on 9 values (mark 50%). This missed our marks. In clamped AlScN it's 6 times. Films switch by nuclei and moving walls.", "That slope's relative changes, against those of coercive fields: the changes are 39% off; 12 of 14 go the right way. This met our marks.", "Barriers have no measured values. Other dopants weren't checked, nor the effects of vacancies.", "VASP's r²SCAN+rVV10 differs by 1% on 6 barriers (of 228 meV per formula unit on average).", "In undoped crystals, on 24 barriers (of 409 meV per formula unit on average), the differences from the RPA are 3% for r²SCAN+rVV10, 4% for r²SCAN, 8% for PBEsol, 4% for LDA and 2% for HSE06.", "The free path is searched twice, the second time harder, and the lower sound one is kept. ", "Our DFT code warns that the Berry phases' mesh is coarse, but 2×2×4 k-points changed 7 polarisations by 0.2% at most.", "Another quasi-random arrangement of the dopants changed 12 uniform barriers by 4% on average, and 19 meV per formula unit at most."], "doubts": ["Some of these results are doubtful; see the notes after them."], "starting_state": {"r²SCAN+rVV10": {"a_A": 3.206, "c_A": 4.957, "c_over_a": 1.546, "mean_u": 0.3853, "least_and_most_buckling_of_a_column_A": [0.32, 0.89], "volume_per_cation_site_A3": 22.06, "by_element": {"Al": {"coordination": 3.9, "bond_A": 1.897, "bader_charge_e": 2.49}, "B": {"coordination": 2.9, "bond_A": 1.507, "bader_charge_e": 2.25}, "Sc": {"coordination": 4.0, "bond_A": 2.073, "bader_charge_e": 1.88}, "N": {"coordination": 3.2, "bond_A": 1.833, "bader_charge_e": -2.32}}, "mean_stress_in_the_plane_GPa": 0.0}, "gap_eV": {"r²SCAN+rVV10": 2.55, "HSE06": 3.38}}, "uniform_reversal": {"by the layered hexagonal structure": {"motion": "Each buckled layer flattens, and buckles the other way.", "barrier_meV_per_formula_unit": {"r²SCAN+rVV10": 206.0, "PBEsol": 172.6, "LDA": 168.7, "HSE06": 206.4}, "polarisation_uC_per_cm2": {"r²SCAN+rVV10": 122.2, "r²SCAN": 122.4, "PBEsol": 121.0, "LDA": 122.1}, "steepest_slope_as_a_field_there_and_back_MV_per_cm": {"r²SCAN+rVV10": [19.7, 23.2], "PBEsol": [17.7, 20.1], "LDA": [18.1, 20.1]}, "reversed_state's_energy_meV_per_formula_unit": {"r²SCAN+rVV10": 10.4, "r²SCAN": 12.4, "PBEsol": 5.8, "LDA": 3.6}, "no_field": "In r²SCAN the band takes another way, or is too irregular for one.", "r²SCAN+rVV10": {"anions'_mean_travel_against_the_cations_A": 1.114, "effective_charge_of_an_anion_over_that_travel_e": -3.02, "images": {"charge_switched_uC_per_cm2": [0.0, 3.9, 10.1, 23.6, 49.1, 83.5, 125.4, 154.4, 189.2, 221.3, 237.5, 242.0, 244.4], "energy_meV_per_formula_unit": [0.0, 10.1, 18.5, 47.2, 116.0, 183.5, 205.6, 193.9, 136.8, 46.5, 7.3, 13.6, 10.4], "largest_force_left_eV_per_A": 0.04}}, "top": {"r²SCAN+rVV10": {"a_A": 3.206, "c_A": 4.557, "c_over_a": 1.422, "mean_u": 0.501, "least_and_most_buckling_of_a_column_A": [-0.03, 0.02], "volume_per_cation_site_A3": 20.28, "by_element": {"Al": {"coordination": 3.6, "bond_A": 1.865, "bader_charge_e": 2.51}, "B": {"coordination": 2.9, "bond_A": 1.509, "bader_charge_e": 2.27}, "Sc": {"coordination": 4.3, "bond_A": 2.064, "bader_charge_e": 1.86}, "N": {"coordination": 3.1, "bond_A": 1.818, "bader_charge_e": -2.33}}, "mean_stress_in_the_plane_GPa": -14.8}, "gap_eV": {"r²SCAN+rVV10": 2.17, "HSE06": 2.98}}}}, "lowest_free_path_found": {"search": "PET-MAD relaxed 10 paths, towards 1 reversed state. The one that was kept, by its r²SCAN+rVV10 top, began as the route by the layered hexagonal structure, taken by single columns. It has 20 high summits in PET-MAD, of which r²SCAN+rVV10 refined 1.", "barrier_meV_per_formula_unit": {"r²SCAN+rVV10": 55.8, "r²SCAN": 56.2, "PBEsol": 50.0, "LDA": 48.7, "HSE06": 54.0}, "r²SCAN+rVV10": {"barrier_eV_per_cell": 2.68, "barrier_over_the_lowest_uniform_one": 0.27, "columns_at_the_top": {"under a fifth of the way": 9, "on their way": 1, "over four fifths of the way": 14}}, "top": {"r²SCAN+rVV10": {"a_A": 3.206, "c_A": 4.912, "c_over_a": 1.532, "mean_u": 0.5213, "least_and_most_buckling_of_a_column_A": [-0.77, 0.8], "volume_per_cation_site_A3": 21.86, "by_element": {"Al": {"coordination": 3.9, "bond_A": 1.885, "bader_charge_e": 2.5}, "B": {"coordination": 3.2, "bond_A": 1.538, "bader_charge_e": 2.25}, "Sc": {"coordination": 4.1, "bond_A": 2.085, "bader_charge_e": 1.89}, "N": {"coordination": 3.3, "bond_A": 1.842, "bader_charge_e": -2.33}}, "mean_stress_in_the_plane_GPa": -2.3}, "gap_eV": {"r²SCAN+rVV10": 2.93, "HSE06": 3.82}}}, "changes": {"from": "Al0.75Sc0.25N with B on 8.33% of the cation sites, stress-free", "the barrier to uniform reversal by the layered hexagonal structure, in meV per formula unit": {"r²SCAN+rVV10": 40.7, "PBEsol": 43.2, "LDA": 45.2, "HSE06": 42.3, "methods_agree_on_the_sign": "yes among these, but there is no value in r²SCAN"}, "the barrier on the lowest free path found, in meV per formula unit": {"r²SCAN+rVV10": 7.0, "r²SCAN": 6.1, "PBEsol": 7.7, "LDA": 8.4, "HSE06": 6.5, "methods_agree_on_the_sign": "yes"}, "the polarisation that reverses by the layered hexagonal structure, in μC/cm²": {"r²SCAN+rVV10": -0.2, "r²SCAN": -0.2, "PBEsol": -0.2, "LDA": -0.3, "methods_agree_on_the_sign": "too close to tell"}}, "r²SCAN+rVV10_structure_at_the_top_by_the_layered_hexagonal_structure": {"cell_A": [[9.618, 0.0, 0.0], [0.0, 11.106, 0.0], [0.0, 0.0, 9.115]], "fractional_positions": {"Al": "0.9947 0.0085 0.9702; 0.1545 0.2578 0.9905; 0.9950 0.1644 0.2162; 0.1538 0.4271 0.2179; 0.9966 0.0034 0.4709; 0.1547 0.2520 0.4473; 0.9899 0.1817 0.7228; 0.9858 0.4943 0.9526; 0.1597 0.9186 0.2206; 0.9944 0.4989 0.4869; 0.1547 0.7493 0.4768; 0.9947 0.6589 0.7194; 0.1608 0.9226 0.7238; 0.3303 0.1704 0.2194; 0.5031 0.4112 0.2359; 0.5057 0.2482 0.4765; 0.3275 0.4911 0.9780; 0.5061 0.7280 0.9605; 0.5036 0.9156 0.2237; 0.5040 0.7435 0.4805; 0.5085 0.9078 0.7183; 0.8280 0.2635 0.9834; 0.6690 0.1596 0.2209; 0.6738 0.9969 0.4750; 0.8329 0.2509 0.4547; 0.6776 0.1709 0.7213; 0.8320 0.7384 0.9489; 0.8445 0.9089 0.2254; 0.6798 0.4955 0.4697; 0.8403 0.7488 0.4887; 0.6829 0.6553 0.7073; 0.8402 0.9188 0.7161", "B": "0.1420 0.4062 0.7179; 0.0032 0.6767 0.2216; 0.8434 0.4100 0.7068; 0.6712 0.5041 0.9761", "Sc": "0.1474 0.7481 0.9730; 0.3386 0.9994 0.9693; 0.5080 0.2622 0.9746; 0.3349 0.9989 0.4743; 0.3206 0.1816 0.7223; 0.5153 0.4267 0.7178; 0.3258 0.6637 0.2232; 0.3201 0.4867 0.4702; 0.3208 0.6591 0.7247; 0.6758 0.9902 0.9681; 0.8415 0.4295 0.2231; 0.6786 0.6677 0.2290", "N": "0.9982 0.0037 0.2205; 0.1593 0.2473 0.2194; 0.9949 0.1664 0.4727; 0.1404 0.4113 0.4352; 0.9989 0.0133 0.7231; 0.1421 0.2771 0.7213; 0.9904 0.1755 0.9688; 0.1508 0.4206 0.0046; 0.0099 0.5456 0.2177; 0.1355 0.7513 0.2242; 0.9989 0.6601 0.5099; 0.1527 0.9131 0.4686; 0.9959 0.4710 0.7179; 0.1526 0.7602 0.7248; 0.9836 0.6505 0.9268; 0.1555 0.9277 0.9773; 0.3358 0.0005 0.2231; 0.5029 0.2452 0.2239; 0.3286 0.1841 0.4719; 0.5122 0.4121 0.4830; 0.3361 0.9925 0.7203; 0.5132 0.2498 0.7251; 0.3201 0.1817 0.9707; 0.5268 0.4456 0.9673; 0.3360 0.4812 0.2210; 0.5000 0.7561 0.2243; 0.3273 0.6731 0.4733; 0.5157 0.9076 0.4841; 0.2822 0.4727 0.7253; 0.5149 0.7352 0.7196; 0.3340 0.6560 0.9710; 0.5055 0.8907 0.9609; 0.6729 0.9925 0.2252; 0.8314 0.2430 0.2183; 0.6699 0.1631 0.4725; 0.8419 0.4120 0.4514; 0.6742 0.0022 0.7202; 0.8306 0.2753 0.7203; 0.6791 0.1681 0.9716; 0.8049 0.4310 0.9845; 0.6558 0.4956 0.2524; 0.8711 0.7447 0.2253; 0.6739 0.6655 0.4746; 0.8379 0.9142 0.4723; 0.7200 0.4919 0.6925; 0.8307 0.7550 0.7173; 0.6734 0.6404 0.9679; 0.8519 0.9002 0.9717"}}, "notes_on_the_results": {"doubts": ["In r²SCAN the band by the layered hexagonal structure settled on another way than in r²SCAN+rVV10, so its top (214.7 meV per formula unit) isn't counted as this route's barrier."]}, "run_times": ["one route's r²SCAN+rVV10 relaxations and elastic bands in our DFT code, with starts and steps from PET-MAD (96 atoms): 762 s on 8 vCPUs (Intel Xeon).", "a search for paths with PET-MAD, and its r²SCAN+rVV10 saddles in our DFT code, 2 runs (96 atoms): 2,935 to 4,364 s each on 16 vCPUs (AMD EPYC, Intel Xeon).", "r²SCAN+rVV10 single points in our DFT code, with a search for lower electronic states and Bader charges (96 atoms): 415 s on 8 vCPUs (Intel Xeon).", "the phases, bands and saddle relaxed again in r²SCAN, in our DFT code, with steps from PET-MAD (96 atoms): 1,390 s on 8 vCPUs (Intel Xeon).", "r²SCAN single points in our DFT code, with a search for lower electronic states (96 atoms): 204 s on 8 vCPUs (Intel Xeon).", "the phases, bands and saddle relaxed again in PBEsol, in our DFT code, with steps from PET-MAD (96 atoms): 352 s on 8 vCPUs (Intel Xeon).", "PBEsol single points in our DFT code, with a search for lower electronic states (96 atoms): 54 s on 8 vCPUs (Intel Xeon).", "the phases, bands and saddle relaxed again in LDA, in our DFT code, with steps from PET-MAD (96 atoms): 426 s on 8 vCPUs (Intel Xeon).", "LDA single points in our DFT code, with a search for lower electronic states (96 atoms): 47 s on 8 vCPUs (Intel Xeon).", "HSE06 single points in our DFT code, with a search for lower electronic states (96 atoms): 25 s on one H100.", "r²SCAN+rVV10 single points in our DFT code, with a search for lower electronic states and Berry phases (96 atoms): 376 s on 8 vCPUs (AMD EPYC).", "r²SCAN single points in our DFT code, with a search for lower electronic states and Berry phases (96 atoms): 1,382 s on 8 vCPUs (Intel Xeon).", "PBEsol single points in our DFT code, with a search for lower electronic states and Berry phases (96 atoms): 105 s on 8 vCPUs (Intel Xeon).", "LDA single points in our DFT code, with a search for lower electronic states and Berry phases (96 atoms): 155 s on 8 vCPUs (Intel Xeon)."]}